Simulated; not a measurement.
{"formula": "C17H15NO5", "space_group": "P-1", "property": "electric field gradients and quadrupole couplings", "method": {"name": "r²SCAN+rVV10", "program": "dft", "known_error": "In our tests on 74 crystals, 83 quadrupole couplings of various elements lay typically 10% from the measured ones, and within 25% four times in five, though small ones can be far off."}, "notes": ["The gradients are for atoms at rest. Vzz is the tensor's principal value of largest size. A coupling is the size of eQVzz/h, for the isotope's tabulated quadrupole moment Q (Stone, IAEA, INDC(NDS)-0833, 2021). A site's number counts its element's sites in the structure's order.", "Our tests had no ²H, and no ¹⁴N in a molecule. Where water or a CH₃, NH₃ or NH₄ group turns, a measured coupling is an average, and can be far smaller.", "The remaining notes are on the crystal's structure and ground state.", "In a crystal of molecules, the gap in r²SCAN+rVV10 was typically 35 to 45% narrower than by G₀W₀ in our tests."], "caution": "Some of these results are doubtful; see the notes after them.", "values": {"sites": {"C1": {"Vzz_1e21_V_per_m2": 1.01, "asymmetry": 0.39}, "C2": {"Vzz_1e21_V_per_m2": -0.41, "asymmetry": 0.5}, "C3": {"Vzz_1e21_V_per_m2": -3.58, "asymmetry": 0.88}, "C4": {"Vzz_1e21_V_per_m2": -0.45, "asymmetry": 0.18}, "C5": {"Vzz_1e21_V_per_m2": 0.42, "asymmetry": 0.98}, "C6": {"Vzz_1e21_V_per_m2": 5.0, "asymmetry": 0.06}, "C7": {"Vzz_1e21_V_per_m2": 0.096, "asymmetry": 0.17}, "C8": {"Vzz_1e21_V_per_m2": 3.62, "asymmetry": 0.23}, "C9": {"Vzz_1e21_V_per_m2": 4.61, "asymmetry": 0.06}, "C10": {"Vzz_1e21_V_per_m2": 2.2, "asymmetry": 0.34}, "C11": {"Vzz_1e21_V_per_m2": -0.72, "asymmetry": 0.93}, "C12": {"Vzz_1e21_V_per_m2": 2.7, "asymmetry": 0.94}, "C13": {"Vzz_1e21_V_per_m2": -3.77, "asymmetry": 0.18}, "C14": {"Vzz_1e21_V_per_m2": 3.22, "asymmetry": 0.2}, "C15": {"Vzz_1e21_V_per_m2": 2.01, "asymmetry": 0.34}, "C16": {"Vzz_1e21_V_per_m2": -0.65, "asymmetry": 0.45}, "C17": {"Vzz_1e21_V_per_m2": -0.45, "asymmetry": 0.33}, "H1": {"Vzz_1e21_V_per_m2": 2.82, "asymmetry": 0.0, "isotope": "2H", "quadrupole_coupling_size_MHz": 0.195, "highest_NQR_line_MHz": 0.146}, "H2": {"Vzz_1e21_V_per_m2": 2.86, "asymmetry": 0.01, "isotope": "2H", "quadrupole_coupling_size_MHz": 0.198, "highest_NQR_line_MHz": 0.149}, "H3": {"Vzz_1e21_V_per_m2": 2.73, "asymmetry": 0.09, "isotope": "2H", "quadrupole_coupling_size_MHz": 0.189, "highest_NQR_line_MHz": 0.146}, "H4": {"Vzz_1e21_V_per_m2": 2.56, "asymmetry": 0.07, "isotope": "2H", "quadrupole_coupling_size_MHz": 0.177, "highest_NQR_line_MHz": 0.136}, "H5": {"Vzz_1e21_V_per_m2": 2.79, "asymmetry": 0.01, "isotope": "2H", "quadrupole_coupling_size_MHz": 0.193, "highest_NQR_line_MHz": 0.145}, "H6": {"Vzz_1e21_V_per_m2": 2.88, "asymmetry": 0.02, "isotope": "2H", "quadrupole_coupling_size_MHz": 0.199, "highest_NQR_line_MHz": 0.15}, "H7": {"Vzz_1e21_V_per_m2": 2.89, "asymmetry": 0.07, "isotope": "2H", "quadrupole_coupling_size_MHz": 0.2, "highest_NQR_line_MHz": 0.153}, "H8": {"Vzz_1e21_V_per_m2": 2.81, "asymmetry": 0.02, "isotope": "2H", "quadrupole_coupling_size_MHz": 0.194, "highest_NQR_line_MHz": 0.146}, "H9": {"Vzz_1e21_V_per_m2": 2.78, "asymmetry": 0.08, "isotope": "2H", "quadrupole_coupling_size_MHz": 0.192, "highest_NQR_line_MHz": 0.148}, "H10": {"Vzz_1e21_V_per_m2": 2.75, "asymmetry": 0.09, "isotope": "2H", "quadrupole_coupling_size_MHz": 0.19, "highest_NQR_line_MHz": 0.147}, "H11": {"Vzz_1e21_V_per_m2": 2.65, "asymmetry": 0.07, "isotope": "2H", "quadrupole_coupling_size_MHz": 0.183, "highest_NQR_line_MHz": 0.14}, "H12": {"Vzz_1e21_V_per_m2": 2.9, "asymmetry": 0.03, "isotope": "2H", "quadrupole_coupling_size_MHz": 0.201, "highest_NQR_line_MHz": 0.152}, "H13": {"Vzz_1e21_V_per_m2": 2.9, "asymmetry": 0.06, "isotope": "2H", "quadrupole_coupling_size_MHz": 0.201, "highest_NQR_line_MHz": 0.154}, "H14": {"Vzz_1e21_V_per_m2": 2.78, "asymmetry": 0.0, "isotope": "2H", "quadrupole_coupling_size_MHz": 0.192, "highest_NQR_line_MHz": 0.144}, "H15": {"Vzz_1e21_V_per_m2": 2.84, "asymmetry": 0.01, "isotope": "2H", "quadrupole_coupling_size_MHz": 0.196, "highest_NQR_line_MHz": 0.147}, "O1": {"Vzz_1e21_V_per_m2": -14.5, "asymmetry": 0.01, "isotope": "17O", "quadrupole_coupling_size_MHz": 8.99, "highest_NQR_line_MHz": 2.7}, "O2": {"Vzz_1e21_V_per_m2": -21.7, "asymmetry": 0.77, "isotope": "17O", "quadrupole_coupling_size_MHz": 13.4, "highest_NQR_line_MHz": 3.69}, "O3": {"Vzz_1e21_V_per_m2": 15.4, "asymmetry": 0.37, "isotope": "17O", "quadrupole_coupling_size_MHz": 9.53, "highest_NQR_line_MHz": 2.78}, "O4": {"Vzz_1e21_V_per_m2": 16.6, "asymmetry": 0.58, "isotope": "17O", "quadrupole_coupling_size_MHz": 10.3, "highest_NQR_line_MHz": 2.92}, "O5": {"Vzz_1e21_V_per_m2": -21.9, "asymmetry": 0.73, "isotope": "17O", "quadrupole_coupling_size_MHz": 13.5, "highest_NQR_line_MHz": 3.75}, "N": {"Vzz_1e21_V_per_m2": -2.46, "asymmetry": 0.21, "Vzz_axis": "at 61° to its shortest bond (to O)", "isotope": "14N", "quadrupole_coupling_size_MHz": 1.21, "highest_NQR_line_MHz": 0.975}}}, "structure": {"cell": {"a": 6.784, "b": 10.418, "c": 10.773, "alpha": 68.12, "beta": 78.65, "gamma": 79.24}, "sites": [["C", "2i", 0.0348, 0.3353, 0.009], ["C", "2i", 0.0759, 0.1835, 0.0068], ["C", "2i", 0.1898, 0.3373, 0.2188], ["C", "2i", 0.1888, 0.3847, 0.8773], ["C", "2i", 0.2131, 0.3007, 0.0966], ["C", "2i", 0.2351, 0.5035, 0.3079], ["C", "2i", 0.2303, 0.2327, 0.8749], ["C", "2i", 0.2425, 0.9676, 0.503], ["C", "2i", 0.2403, 0.1946, 0.754], ["C", "2i", 0.2452, 0.0463, 0.5812], ["C", "2i", 0.2513, 0.1486, 0.0937], ["C", "2i", 0.2891, 0.8236, 0.5552], ["C", "2i", 0.2952, 0.9797, 0.712], ["C", "2i", 0.3408, 0.7562, 0.6851], ["C", "2i", 0.3451, 0.8343, 0.7628], ["C", "2i", 0.3649, 0.3506, 0.9639], ["C", "2i", 0.4061, 0.198, 0.9617], ["H", "2i", 0.0395, 0.8831, 0.9773], ["H", "2i", 0.113, 0.6095, 0.9695], ["H", "2i", 0.0761, 0.5084, 0.3524], ["H", "2i", 0.0927, 0.2204, 0.7177], ["H", "2i", 0.1641, 0.4782, 0.7894], ["H", "2i", 0.2003, 0.0184, 0.4028], ["H", "2i", 0.2064, 0.1578, 0.5393], ["H", "2i", 0.2761, 0.0545, 0.1807], ["H", "2i", 0.2848, 0.6062, 0.2683], ["H", "2i", 0.3268, 0.4329, 0.3845], ["H", "2i", 0.3539, 0.2469, 0.6718], ["H", "2i", 0.3735, 0.6439, 0.7242], ["H", "2i", 0.3809, 0.7853, 0.8651], ["H", "2i", 0.4791, 0.4181, 0.9474], ["H", "2i", 0.4456, 0.8581, 0.0579], ["O", "2i", 0.1081, 0.2703, 0.3291], ["O", "2i", 0.2292, 0.803, 0.361], ["O", "2i", 0.263, 0.4569, 0.1944], ["O", "2i", 0.2979, 0.0459, 0.797], ["O", "2i", 0.3049, 0.6136, 0.527], ["N", "2i", 0.2733, 0.7417, 0.4766]], "relaxed_in": "r²SCAN+rVV10", "starting_structure": "a measured one from the Crystallography Open Database"}, "ground_state": {"method": "r²SCAN+rVV10", "program": "dft", "energy_above_hull_meV_per_atom": 440, "magnetic_order": "none"}, "notes_on_the_results": {"notes": ["By Löwdin's projections, N's p orbital along the axis of Vzz holds 1.13 electrons, and the two across it 1.06 each on average. These counts move charge from anions to cations, so they compare only between sites with like neighbours, and to about 0.03 electron. In our tests an imbalance of under 0.2 electron followed the gradient poorly.", "Where the asymmetry is near 1, Vzz's sign and axis say little."]}, "run_times": {"this_property": ["r²SCAN+rVV10 single point with electric field gradients (76 atoms, 72 k-points): 24 s on 16 vCPUs (AMD EPYC).", "r²SCAN+rVV10 single point (76 atoms, 72 k-points): 87 s on 16 vCPUs (Intel Xeon).", "Together these used 30 vCPU-minutes."]}}